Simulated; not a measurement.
{"series": "on α-cristobalite SiO₂(101) with 4.9 single silanols per nm²: first SiH₃Me binds at O–H and loses H as H₂; and in this step O₃ enters the grafted atom's bond to L", "what_changes": "which ligand L reacts", "about": "These values are gathered from the members' own records, and the series may have further members that aren't given here. A pair of members is compared in the methods that have both. The methods disagree on it if two put it in opposite orders, each by more than any stated margin, and it's otherwise too close to tell if one is within that margin. Signs are counted likewise. A percentage is null where the mean size is within the margin. Agreement between methods doesn't show that they're right.", "quantities": [{"quantity": "the barrier from the lowest earlier minimum on the surface to the saddle, in eV", "methods_and_checks": ["Plane-wave PAW DFT on slabs in the DFT code, with no zero-point terms. A learned potential proposed the structures, r²SCAN+rVV10 converged them, and any other method is a single point on those. This sort of step hasn't been checked against measurements. Where 17 of our saddles' energies from the gas were set against experiments, mostly for small molecules on silicon and metals, r²SCAN+rVV10 was off by 0.38 eV on average (70% of their mean size), and too low in 16. On the same structures the error was 0.30 eV (55%) in rev-vdW-DF2, 0.28 eV (51%) in RPBE. RPBE has no dispersion term, so can put a state that dispersion binds, as it does a large adsorbed molecule, far too high. The methods' agreement is therefore also counted without it. A value “on a cluster” is a hybrid's on the slab, corrected to the named method on a cluster that is cut from it, and so isn't independent of that hybrid's."], "members": [{"member": "H", "note": "Its own record lists a doubt.", "r²SCAN+rVV10": 0.22, "HSE06-D3(BJ)": 0.32, "rev-vdW-DF2": 0.17, "RPBE": 0.18, "ωB97M-V": 0.61}, {"member": "Me", "note": "Its own record lists a doubt.", "r²SCAN+rVV10": 0.71, "HSE06-D3(BJ)": 1.04, "rev-vdW-DF2": 0.74, "RPBE": 0.78, "ωB97M-V": 1.25}], "agreement": {"margin": 0.03, "all methods but RPBE": {"on_each_member's_sign": {"agree": 2, "disagree": 0}, "on_each_pair's_order": {"agree": 1, "disagree": 0}}, "all methods": {"on_each_member's_sign": {"agree": 2, "disagree": 0}, "on_each_pair's_order": {"agree": 1, "disagree": 0}}, "HSE06-D3(BJ) against r²SCAN+rVV10": {"on_each_member's_sign": {"agree": 2, "disagree": 0}, "on_each_pair's_order": {"agree": 1, "disagree": 0}, "mean_difference": 0.215, "mean_absolute_difference_as_percent_of_the_mean_size": 46.2, "mean_absolute_difference_in_changes_between_members_as_percent_of_their_mean_size": 46.9}, "rev-vdW-DF2 against r²SCAN+rVV10": {"on_each_member's_sign": {"agree": 2, "disagree": 0}, "on_each_pair's_order": {"agree": 1, "disagree": 0}, "mean_difference": -0.01, "mean_absolute_difference_as_percent_of_the_mean_size": 8.6, "mean_absolute_difference_in_changes_between_members_as_percent_of_their_mean_size": 16.3}, "ωB97M-V against r²SCAN+rVV10": {"on_each_member's_sign": {"agree": 2, "disagree": 0}, "on_each_pair's_order": {"agree": 1, "disagree": 0}, "mean_difference": 0.465, "mean_absolute_difference_as_percent_of_the_mean_size": 100.0, "mean_absolute_difference_in_changes_between_members_as_percent_of_their_mean_size": 30.6}, "RPBE against r²SCAN+rVV10": {"on_each_member's_sign": {"agree": 2, "disagree": 0}, "on_each_pair's_order": {"agree": 1, "disagree": 0}, "mean_difference": 0.015, "mean_absolute_difference_as_percent_of_the_mean_size": 11.8, "mean_absolute_difference_in_changes_between_members_as_percent_of_their_mean_size": 22.4}}}, {"quantity": "the largest rise on the whole way from the reactants to the products, any desorption included, in eV", "methods_and_checks": ["Plane-wave PAW DFT on slabs in the DFT code, with no zero-point terms. A learned potential proposed the structures, r²SCAN+rVV10 converged them, and any other method is a single point on those. This sort of step hasn't been checked against measurements. Where 17 of our saddles' energies from the gas were set against experiments, mostly for small molecules on silicon and metals, r²SCAN+rVV10 was off by 0.38 eV on average (70% of their mean size), and too low in 16. On the same structures the error was 0.30 eV (55%) in rev-vdW-DF2, 0.28 eV (51%) in RPBE. RPBE has no dispersion term, so can put a state that dispersion binds, as it does a large adsorbed molecule, far too high. The methods' agreement is therefore also counted without it. A value “on a cluster” is a hybrid's on the slab, corrected to the named method on a cluster that is cut from it, and so isn't independent of that hybrid's."], "members": [{"member": "H", "note": "Its own record lists a doubt.", "r²SCAN+rVV10": 0.22, "HSE06-D3(BJ)": 0.32, "rev-vdW-DF2": 0.17, "RPBE": 0.25, "ωB97M-V": 0.61}, {"member": "Me", "note": "Its own record lists a doubt.", "r²SCAN+rVV10": 0.71, "HSE06-D3(BJ)": 1.04, "rev-vdW-DF2": 0.74, "RPBE": 0.92, "ωB97M-V": 1.25}], "agreement": {"margin": 0.03, "all methods but RPBE": {"on_each_member's_sign": {"agree": 2, "disagree": 0}, "on_each_pair's_order": {"agree": 1, "disagree": 0}}, "all methods": {"on_each_member's_sign": {"agree": 2, "disagree": 0}, "on_each_pair's_order": {"agree": 1, "disagree": 0}}, "HSE06-D3(BJ) against r²SCAN+rVV10": {"on_each_member's_sign": {"agree": 2, "disagree": 0}, "on_each_pair's_order": {"agree": 1, "disagree": 0}, "mean_difference": 0.215, "mean_absolute_difference_as_percent_of_the_mean_size": 46.2, "mean_absolute_difference_in_changes_between_members_as_percent_of_their_mean_size": 46.9}, "rev-vdW-DF2 against r²SCAN+rVV10": {"on_each_member's_sign": {"agree": 2, "disagree": 0}, "on_each_pair's_order": {"agree": 1, "disagree": 0}, "mean_difference": -0.01, "mean_absolute_difference_as_percent_of_the_mean_size": 8.6, "mean_absolute_difference_in_changes_between_members_as_percent_of_their_mean_size": 16.3}, "ωB97M-V against r²SCAN+rVV10": {"on_each_member's_sign": {"agree": 2, "disagree": 0}, "on_each_pair's_order": {"agree": 1, "disagree": 0}, "mean_difference": 0.465, "mean_absolute_difference_as_percent_of_the_mean_size": 100.0, "mean_absolute_difference_in_changes_between_members_as_percent_of_their_mean_size": 30.6}, "RPBE against r²SCAN+rVV10": {"on_each_member's_sign": {"agree": 2, "disagree": 0}, "on_each_pair's_order": {"agree": 1, "disagree": 0}, "mean_difference": 0.12, "mean_absolute_difference_as_percent_of_the_mean_size": 25.8, "mean_absolute_difference_in_changes_between_members_as_percent_of_their_mean_size": 36.7}}}, {"quantity": "the saddle's energy from the gas, in eV", "methods_and_checks": ["Plane-wave PAW DFT on slabs in the DFT code, with no zero-point terms. A learned potential proposed the structures, r²SCAN+rVV10 converged them, and any other method is a single point on those. This sort of step hasn't been checked against measurements. Where 17 of our saddles' energies from the gas were set against experiments, mostly for small molecules on silicon and metals, r²SCAN+rVV10 was off by 0.38 eV on average (70% of their mean size), and too low in 16. On the same structures the error was 0.30 eV (55%) in rev-vdW-DF2, 0.28 eV (51%) in RPBE. RPBE has no dispersion term, so can put a state that dispersion binds, as it does a large adsorbed molecule, far too high. The methods' agreement is therefore also counted without it. A value “on a cluster” is a hybrid's on the slab, corrected to the named method on a cluster that is cut from it, and so isn't independent of that hybrid's."], "members": [{"member": "H", "note": "Its own record lists a doubt.", "r²SCAN+rVV10": -0.16, "HSE06-D3(BJ)": 0.05, "rev-vdW-DF2": -0.13, "RPBE": 0.25, "ωB97M-V": 0.29}, {"member": "Me", "note": "Its own record lists a doubt.", "r²SCAN+rVV10": 0.38, "HSE06-D3(BJ)": 0.82, "rev-vdW-DF2": 0.49, "RPBE": 0.92, "ωB97M-V": 0.96}], "agreement": {"margin": 0.03, "all methods but RPBE": {"on_each_member's_sign": {"agree": 1, "disagree": 1}, "on_each_pair's_order": {"agree": 1, "disagree": 0}}, "all methods": {"on_each_member's_sign": {"agree": 1, "disagree": 1}, "on_each_pair's_order": {"agree": 1, "disagree": 0}}, "HSE06-D3(BJ) against r²SCAN+rVV10": {"on_each_member's_sign": {"agree": 1, "disagree": 1}, "on_each_pair's_order": {"agree": 1, "disagree": 0}, "mean_difference": 0.325, "mean_absolute_difference_as_percent_of_the_mean_size": 120.4, "mean_absolute_difference_in_changes_between_members_as_percent_of_their_mean_size": 42.6}, "rev-vdW-DF2 against r²SCAN+rVV10": {"on_each_member's_sign": {"agree": 2, "disagree": 0}, "on_each_pair's_order": {"agree": 1, "disagree": 0}, "mean_difference": 0.07, "mean_absolute_difference_as_percent_of_the_mean_size": 25.9, "mean_absolute_difference_in_changes_between_members_as_percent_of_their_mean_size": 14.8}, "ωB97M-V against r²SCAN+rVV10": {"on_each_member's_sign": {"agree": 1, "disagree": 1}, "on_each_pair's_order": {"agree": 1, "disagree": 0}, "mean_difference": 0.515, "mean_absolute_difference_as_percent_of_the_mean_size": 190.7, "mean_absolute_difference_in_changes_between_members_as_percent_of_their_mean_size": 24.1}, "RPBE against r²SCAN+rVV10": {"on_each_member's_sign": {"agree": 1, "disagree": 1}, "on_each_pair's_order": {"agree": 1, "disagree": 0}, "mean_difference": 0.475, "mean_absolute_difference_as_percent_of_the_mean_size": 175.9, "mean_absolute_difference_in_changes_between_members_as_percent_of_their_mean_size": 24.1}}}, {"quantity": "the adsorption energy, in eV", "methods_and_checks": ["Plane-wave PAW DFT on slabs in the DFT code, with no zero-point terms. A learned potential proposed the structures, r²SCAN+rVV10 converged them, and any other method is a single point on those. This sort of step hasn't been checked against measurements. Where 17 of our saddles' energies from the gas were set against experiments, mostly for small molecules on silicon and metals, r²SCAN+rVV10 was off by 0.38 eV on average (70% of their mean size), and too low in 16. On the same structures the error was 0.30 eV (55%) in rev-vdW-DF2, 0.28 eV (51%) in RPBE. RPBE has no dispersion term, so can put a state that dispersion binds, as it does a large adsorbed molecule, far too high. The methods' agreement is therefore also counted without it. A value “on a cluster” is a hybrid's on the slab, corrected to the named method on a cluster that is cut from it, and so isn't independent of that hybrid's."], "members": [{"member": "H", "note": "Its own record lists a doubt.", "r²SCAN+rVV10": -0.38, "HSE06-D3(BJ)": -0.27, "rev-vdW-DF2": -0.3, "RPBE": 0.07, "ωB97M-V": -0.32}, {"member": "Me", "note": "Its own record lists a doubt.", "r²SCAN+rVV10": -0.33, "HSE06-D3(BJ)": -0.22, "rev-vdW-DF2": -0.25, "RPBE": 0.15, "ωB97M-V": -0.29}], "agreement": {"margin": 0.03, "all methods but RPBE": {"on_each_member's_sign": {"agree": 2, "disagree": 0}, "on_each_pair's_order": {"agree": 0, "disagree": 0, "too_close_to_tell": 1}}, "all methods": {"on_each_member's_sign": {"agree": 0, "disagree": 2}, "on_each_pair's_order": {"agree": 0, "disagree": 0, "too_close_to_tell": 1}}, "HSE06-D3(BJ) against r²SCAN+rVV10": {"on_each_member's_sign": {"agree": 2, "disagree": 0}, "on_each_pair's_order": {"agree": 1, "disagree": 0}, "mean_difference": 0.11, "mean_absolute_difference_as_percent_of_the_mean_size": 31.0, "mean_absolute_difference_in_changes_between_members_as_percent_of_their_mean_size": 0.0}, "rev-vdW-DF2 against r²SCAN+rVV10": {"on_each_member's_sign": {"agree": 2, "disagree": 0}, "on_each_pair's_order": {"agree": 1, "disagree": 0}, "mean_difference": 0.08, "mean_absolute_difference_as_percent_of_the_mean_size": 22.5, "mean_absolute_difference_in_changes_between_members_as_percent_of_their_mean_size": 0.0}, "ωB97M-V against r²SCAN+rVV10": {"on_each_member's_sign": {"agree": 2, "disagree": 0}, "on_each_pair's_order": {"agree": 0, "disagree": 0, "too_close_to_tell": 1}, "mean_difference": 0.05, "mean_absolute_difference_as_percent_of_the_mean_size": 14.1, "mean_absolute_difference_in_changes_between_members_as_percent_of_their_mean_size": 40.0}, "RPBE against r²SCAN+rVV10": {"on_each_member's_sign": {"agree": 0, "disagree": 2}, "on_each_pair's_order": {"agree": 1, "disagree": 0}, "mean_difference": 0.465, "mean_absolute_difference_as_percent_of_the_mean_size": 131.0, "mean_absolute_difference_in_changes_between_members_as_percent_of_their_mean_size": 60.0}}}, {"quantity": "the reaction energy, in eV", "methods_and_checks": ["Plane-wave PAW DFT on slabs in the DFT code, with no zero-point terms. A learned potential proposed the structures, r²SCAN+rVV10 converged them, and any other method is a single point on those. This sort of step hasn't been checked against measurements. Where 17 of our saddles' energies from the gas were set against experiments, mostly for small molecules on silicon and metals, r²SCAN+rVV10 was off by 0.38 eV on average (70% of their mean size), and too low in 16. On the same structures the error was 0.30 eV (55%) in rev-vdW-DF2, 0.28 eV (51%) in RPBE. RPBE has no dispersion term, so can put a state that dispersion binds, as it does a large adsorbed molecule, far too high. The methods' agreement is therefore also counted without it. A value “on a cluster” is a hybrid's on the slab, corrected to the named method on a cluster that is cut from it, and so isn't independent of that hybrid's."], "members": [{"member": "H", "note": "Its own record lists a doubt.", "r²SCAN+rVV10": -4.06, "HSE06-D3(BJ)": -4.02, "rev-vdW-DF2": -3.66, "RPBE": -3.01, "ωB97M-V": -4.29}, {"member": "Me", "note": "Its own record lists a doubt.", "r²SCAN+rVV10": -3.05, "HSE06-D3(BJ)": -2.97, "rev-vdW-DF2": -2.75, "RPBE": -2.09, "ωB97M-V": -3.27}], "agreement": {"margin": 0.03, "all methods but RPBE": {"on_each_member's_sign": {"agree": 2, "disagree": 0}, "on_each_pair's_order": {"agree": 1, "disagree": 0}}, "all methods": {"on_each_member's_sign": {"agree": 2, "disagree": 0}, "on_each_pair's_order": {"agree": 1, "disagree": 0}}, "HSE06-D3(BJ) against r²SCAN+rVV10": {"on_each_member's_sign": {"agree": 2, "disagree": 0}, "on_each_pair's_order": {"agree": 1, "disagree": 0}, "mean_difference": 0.06, "mean_absolute_difference_as_percent_of_the_mean_size": 1.7, "mean_absolute_difference_in_changes_between_members_as_percent_of_their_mean_size": 4.0}, "rev-vdW-DF2 against r²SCAN+rVV10": {"on_each_member's_sign": {"agree": 2, "disagree": 0}, "on_each_pair's_order": {"agree": 1, "disagree": 0}, "mean_difference": 0.35, "mean_absolute_difference_as_percent_of_the_mean_size": 9.8, "mean_absolute_difference_in_changes_between_members_as_percent_of_their_mean_size": 9.9}, "ωB97M-V against r²SCAN+rVV10": {"on_each_member's_sign": {"agree": 2, "disagree": 0}, "on_each_pair's_order": {"agree": 1, "disagree": 0}, "mean_difference": -0.225, "mean_absolute_difference_as_percent_of_the_mean_size": 6.3, "mean_absolute_difference_in_changes_between_members_as_percent_of_their_mean_size": 1.0}, "RPBE against r²SCAN+rVV10": {"on_each_member's_sign": {"agree": 2, "disagree": 0}, "on_each_pair's_order": {"agree": 1, "disagree": 0}, "mean_difference": 1.0, "mean_absolute_difference_as_percent_of_the_mean_size": 28.3, "mean_absolute_difference_in_changes_between_members_as_percent_of_their_mean_size": 8.9}}}]}